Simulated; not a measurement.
{"formula": "Zn4BeS5", "space_group": "I-4m2", "property": "point defect", "of": {"defect": "S vacancy", "site": ["S", "2c", 0, 0.5, 0.25]}, "method": {"name": "HSE06 supercell at one k-point, with the atoms held where r²SCAN left them after a search in PBEsol, and corrected for its size", "program": "VASP 6.6.1, with our DFT code for the band gap and the permittivities, and pydefect 0.10.1 for the correction", "known_error": "Seven anion vacancies' levels were 0.5 eV from measured ones on average."}, "notes": ["The remaining notes are on the crystal's structure and ground state.", "The gap in r²SCAN is typically 20 to 30% too narrow, by our tests."], "caution": "Some of these results are doubtful; see the notes after them.", "values": {"host_band_gap_eV": 3.75, "stable_charges": [2, 0, -1, -2], "transition_levels": [{"charges": "+2/0", "above_valence_band_eV": 1.47, "below_conduction_band_eV": 2.28}, {"charges": "0/-1", "above_valence_band_eV": 3.0, "below_conduction_band_eV": 0.75}, {"charges": "-1/-2", "above_valence_band_eV": 3.15, "below_conduction_band_eV": 0.6}]}, "structure": {"cell": {"a": 3.726, "c": 26.625}, "sites": [["Zn", "4e", 0, 0, 0.1981], ["Zn", "4e", 0, 0, 0.4057], ["Be", "2a", 0, 0, 0], ["S", "2c", 0, 0.5, 0.25], ["S", "4f", 0, 0.5, 0.042], ["S", "4f", 0, 0.5, 0.6462]], "relaxed_in": "r²SCAN", "starting_structure": "a calculated one, made by putting other elements into a structure from the Materials Project or the Crystallography Open Database and relaxing it with the learned potential PET-OMat"}, "ground_state": {"method": "r²SCAN", "program": "our DFT code", "energy_above_hull_meV_per_atom": 22, "magnetic_order": "none"}, "notes_on_the_results": {"notes": ["Charges from +2 to −4 were calculated, in a supercell of 90 atoms whose images lie 11.2 Å apart. There, at one mean-value k-point, away from Γ, VASP relaxed 21 defect structures with PBEsol, and then, with r²SCAN, the best at each charge that the defect held. A relaxation stops, often at its first step in the second functional, once it is predicted to gain under 4 meV more in the first or 8 meV in the second, and that gain is counted. One that runs out of steps may have up to 50 meV left. The size correction (after Kumagai and Oba) uses a static permittivity of 8.2 to 8.5 by axis. Of three sites it is on the one that is lowest at a charge of +2, by 0.04 and 0.07 eV in PBEsol. Its other charges were started only there, and on another site its levels may differ.", "VASP then ran HSE06 on five of the defect's structures and on the perfect cell, with the atoms held. Those are the states that were stable in r²SCAN or might become so, and the hybrid hasn't tested any other charge. The valence-band top is the perfect cell's highest level, moved by r²SCAN's step from its k-point to the true top, and the gap of 3.8 eV is HSE06's by our DFT code.", "As the Fermi level rises through the gap, the defect's charge goes from +2 to 0, then −1, then −2. (+2/0) lies 1.47 eV above the valence-band top and 2.28 eV below the conduction-band bottom. It takes more than one electron at once (negative U), and there the charge +1 lies 0.41 eV higher. (0/−1) lies 3.00 eV above the valence-band top and 0.75 eV below the conduction-band bottom. (−1/−2) lies 3.15 eV above the valence-band top and 0.60 eV below the conduction-band bottom.", "Counting from the valence-band top, the study from r²SCAN's energies, in the same gap, has (+2/0) at 1.49 eV; (0/−1) at 2.86 eV; (−1/−2) at 3.07 eV.", "At a charge of +2, its 4 nearest Zn (at first 2.32 Å away) move about 0.55 Å outwards. At a charge of 0, its 4 nearest Zn (at first 2.32 Å away) move about 0.35 Å inwards. At a charge of −1, with one unpaired electron and 61% of the atoms' spin on four Zn, its 4 nearest Zn (at first 2.32 Å away) move about 0.45 Å inwards. At a charge of −2, its 4 nearest Zn (at first 2.32 Å away) move about 0.45 Å inwards.", "The charge −1 is stable by only 0.07 eV, which is within this method's error, so it may not be stable at all. HSE06 often makes so wide a gap too narrow, by a few tenths of an eV or, in the widest, by over 2 eV, so levels may lie further from one edge or both than is given, and one just inside the true gap may be missed."]}, "run_times": {"this_property": ["Our DFT code, r²SCAN single point (10 atoms, 49 k-points): 4 s on 4 vCPUs (Intel Xeon 6975P-C).", "Our DFT code, HSE06 single point with band energies (10 atoms, 25 k-points, bands at 3 k-points): 27 s on 16 vCPUs (AMD EPYC).", "Our DFT code, r²SCAN single point with band energies (10 atoms, 144 k-points, bands at 4 k-points): 11 s on 4 vCPUs (AMD EPYC).", "Our DFT code, r²SCAN DFPT Γ-point phonons, permittivity and Born charges with their ground state (10 atoms, 49 k-points, further k-points of its own for the field's response): 24 s on 16 vCPUs (AMD EPYC).", "pydefect, finite-size charge corrections, 28 runs: 2 to 3 s each on 4 vCPUs, summing to 60 s.", "Its runs, timed or not, include those on the perfect crystal, and the semilocal search for the defect's structures."]}}